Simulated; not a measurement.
{"formula": "MgZrGa", "space_group": "I4/mmm", "property": "optical response and colour of a metal", "method": {"name": "r²SCAN", "program": "dft", "known_error": "In our tests on 21 metals, its reflectance near 633 nm missed the measured one by 4 percentage points in the median, but by 19 to 28 in copper, TiN and AuAl₂, and in an earlier test by 38 in VN."}, "notes": ["The spectrum is that of independent particles, without local fields or spin–orbit coupling. The free electrons' damping isn't calculated, but taken as 0.1 eV. The transitions between bands are smeared by 0.1 eV, and their lifetimes, which would smooth peaks and dips, are left out.", "A reflectance is a flat surface's at normal incidence, and the colour is that of its mirror reflection in daylight. They and ε are means over polarisations. The film is free-standing and has that mean ε, and the sunlight is AM1.5G. The sphere is far smaller than the wavelength, and a value for a range is a mean over photon energy.", "The lowest plasmon is taken as the first energy at which ε₁ rises through zero with an ε₂ under 2, or under 5 if that zero is sharp. The strongest peak of energy loss can lie far higher. Over 8 eV ε₁ often grazes zero, so the plasmon can be many eV wide, and another zero could have counted. Its energy hasn't been tested against measurement."], "structure": {"cell": {"a": 3.982, "c": 14.752}, "sites": [["Mg", "4c", 0, 0.5, 0], ["Zr", "4e", 0, 0, 0.1738], ["Ga", "4e", 0, 0, 0.3604]], "relaxed_in": "r²SCAN", "starting_structure": "a calculated one from the Alexandria database"}, "values": {"unscreened_plasma_energy_of_free_electrons_eV": 3.99, "least_unscreened_plasma_energy_over_polarisations_eV": 2.36, "polarisation_of_plasmon_and_onset": "across c", "lowest_plasmon_eV": 14.87, "interband_onset_eV": null, "reflectance_percent": {"450 nm": 49, "550 nm": 49, "633 nm": 48, "650 nm": 49}, "permittivity_at_633_nm": {"ε1": 3.0, "ε2": 18}, "interband_ε2": {"0.5 eV": 41, "0.75 eV": 27, "1 eV": 25, "1.25 eV": 22, "1.5 eV": 20, "2 eV": 17, "3 eV": 13, "5 eV": 12}, "colour_CIELAB": {"L*": 75, "a*": -1, "b*": -1, "C*": 1}, "sunlight_absorbed_by_an_opaque_piece_percent": 46, "daylight_through_a_10_nm_film_percent": 25, "width_of_hyperbolic_range_eV": 0.0, "absorption_of_a_small_sphere_in_water_um2_per_um3": {"400 to 700 nm": 15, "700 to 1350 nm": 6.6}, "mean_interband_ε2_from_800_to_2500_nm": 25}, "ground_state": {"method": "r²SCAN", "program": "dft", "energy_above_hull_meV_per_atom": 54, "magnetic_order": "none"}, "notes_on_the_results": {"notes": ["The free electrons' plasma energy is 3.99 eV (4.6 across c and 2.4 along c). The plasmon is given for light polarised across c, where the crystal conducts best. That polarisation's ε₁ first rises through zero at 1.52 eV, but with an ε₂ of 16 that is too damped to count as a plasmon. The lowest zero that is sharp, or has little loss, is the plasmon at 14.87 eV.", "Up to 8 eV, the mean ε₂ of the transitions between bands has a local peak of 12 at 4.9 eV. For light polarised across c, the ε₂ of the transitions between bands is already over 1 at 0.3 eV, the lowest energy that is looked at, so no onset is given. A clear window, in which it stays under 1 just above the plasmon, is looked for only where the plasmon lies under 5 eV.", "At 633 nm, depending on the polarisation, it reflects 46% across c and 54% along c, a contrast of 8 points.", "Between 0.5 and 5 eV, a small sphere of it in water absorbs with its most prominent peak at 4.28 eV, where its cross-section for each volume is 47 μm² per μm³ and ε is −0.44 + 5.4i. The sphere's plasmon needs ε₁ near −3.5 and a small ε₂.", "From 2.32 eV to 4.10 eV, ε₁ is negative for one polarisation and positive for another, and that is the widest of several such stretches. But to count as hyperbolic it has to be larger in size than ε₂ in both, and no such range is 0.05 eV wide. Within that stretch it comes nearest at 3.16 eV, where ε is 3.0 + 13i across c and −4.8 + 13i along c."]}, "run_times": {"this_property": ["r²SCAN single point with independent-particle optics (6 atoms, 512 k-points, 81 bands, k·p interpolation between the k-points): 45 s on 4 vCPUs (AMD EPYC)."]}}